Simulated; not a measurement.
{"formula": "Ta6O", "space_group": "C2/m", "property": "optical response and colour of a metal", "method": {"name": "r²SCAN", "program": "dft", "known_error": "In our tests on 21 metals, its reflectance near 633 nm missed the measured one by 4 percentage points in the median, but by 19 to 28 in copper, TiN and AuAl₂, and in an earlier test by 38 in VN."}, "notes": ["The spectrum is that of independent particles, without local fields or spin–orbit coupling. The free electrons' damping isn't calculated, but taken as 0.1 eV. The transitions between bands are smeared by 0.1 eV, and their lifetimes, which would smooth peaks and dips, are left out.", "A reflectance is a flat surface's at normal incidence, and the colour is that of its mirror reflection in daylight. They and ε are means over polarisations. The film is free-standing and has that mean ε, and the sunlight is AM1.5G. The sphere is far smaller than the wavelength, and a value for a range is a mean over photon energy.", "The lowest plasmon is taken as the first energy at which ε₁ rises through zero with an ε₂ under 2, or under 5 if that zero is sharp. The strongest peak of energy loss can lie far higher. Over 8 eV ε₁ often grazes zero, so the plasmon can be many eV wide, and another zero could have counted. Its energy hasn't been tested against measurement."], "structure": {"cell": {"a": 4.874, "b": 9.649, "c": 4.868, "beta": 95.71}, "sites": [["Ta", "4i", 0.2868, 0, 0.7178], ["Ta", "8j", 0.24, 0.1671, 0.2447], ["O", "2a", 0, 0, 0]], "relaxed_in": "r²SCAN", "starting_structure": "a calculated one from the Materials Project"}, "values": {"unscreened_plasma_energy_of_free_electrons_eV": 4.18, "least_unscreened_plasma_energy_over_polarisations_eV": 3.13, "polarisation_of_plasmon_and_onset": "in the direction in which the crystal conducts best", "lowest_plasmon_eV": 21.52, "interband_onset_eV": null, "reflectance_percent": {"450 nm": 49, "550 nm": 55, "633 nm": 56, "650 nm": 56}, "permittivity_at_633_nm": {"ε1": 1.5, "ε2": 24}, "interband_ε2": {"0.5 eV": 49, "0.75 eV": 42, "1 eV": 40, "1.25 eV": 36, "1.5 eV": 31, "2 eV": 24, "3 eV": 17, "5 eV": 13}, "colour_CIELAB": {"L*": 79, "a*": 0, "b*": 5, "C*": 5}, "sunlight_absorbed_by_an_opaque_piece_percent": 42, "daylight_through_a_10_nm_film_percent": 20, "width_of_hyperbolic_range_eV": 0.0, "absorption_of_a_small_sphere_in_water_um2_per_um3": {"400 to 700 nm": 13, "700 to 1350 nm": 4.2}, "mean_interband_ε2_from_800_to_2500_nm": 39}, "ground_state": {"method": "r²SCAN", "program": "dft", "energy_above_hull_meV_per_atom": 9, "magnetic_order": "none"}, "notes_on_the_results": {"notes": ["The free electrons' plasma energy is 4.18 eV (4.9 at 45° from c, 4.3 along b and 3.1 at 39° from a). The plasmon is given for light polarised in the direction in which the crystal conducts best. That polarisation's ε₁ first rises through zero at 1.20 eV, but with an ε₂ of 29 that is too damped to count as a plasmon. The lowest zero that is sharp, or has little loss, is the plasmon at 21.52 eV.", "For light polarised in the direction in which the crystal conducts best, the ε₂ of the transitions between bands is already over 1 at 0.3 eV, the lowest energy that is looked at, so no onset is given. A clear window, in which it stays under 1 just above the plasmon, is looked for only where the plasmon lies under 5 eV.", "At 633 nm, depending on the polarisation, the reflectance runs from 54 to 57%, a contrast of 3 points.", "The absorption of a small sphere of it in water has no strong, clear peak between 0.5 and 5 eV, but rises to 38 μm² per μm³ by 5 eV. The sphere's plasmon needs ε₁ near −3.5 and a small ε₂.", "From 0.40 eV to 1.91 eV, ε₁ is negative for one polarisation and positive for another, and that is the widest of several such stretches. But to count as hyperbolic it has to be larger in size than ε₂ in both, and no such range is 0.05 eV wide. Within that stretch it comes nearest at 0.67 eV, where ε is −30 + 42i at 41° from c and 20 + 52i at 35° from a."]}, "run_times": {"this_property": ["r²SCAN single point with independent-particle optics (7 atoms, 525 k-points, 65 empty bands): 44 min on 4 vCPUs (AMD EPYC)."]}}